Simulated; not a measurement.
{"formula": "Pr2O3", "space_group": "P-3m1", "property": "relaxed structure and ground state", "method": {"name": "vdW-DF2", "program": "VASP 6.6.1", "in_general": "The crystal is relaxed with density functional theory in VASP, a plane-wave PAW code, using vdW-DF2, a nonlocal van der Waals functional, with spin. DFT starts from a learned potential's guess (PET-MAD or PET-OMat) where that lies near the starting structure, and from the starting structure too where the guess goes far. A few collinear magnetic orders are tried wherever a moment survives, and the relaxation keeps the starting symmetry unless such an order lowers it. All this is at 0 K, for perfectly ordered crystals, without zero-point energy, spin–orbit coupling or a Hubbard U. VASP gives the energies, forces and stresses, and our own optimiser moves the atoms and the cell, with the stress corrected for the finite cutoff.", "caveats": ["Holding 4f in the core can leave false steps in formation energy against La and Lu, which keep it in the valence. We haven't measured them in vdW-DF2. A frozen 4f shell overstates the lanthanides' contraction. In our r²SCAN tests against measured cells, insulators' volumes were typically 2% too large with Pr or Nd and 1 to 2% too small with Dy to Tm, against 0.5% too large with Y, La or Lu.", "A structure of 1926 has it in P321. This is the accepted one, in P-3m1.", "Our PAW files hold the 4f electrons of Pr in the core, as those of a trivalent ion, so its 4f moments and levels are left out unless a method treats that shell by name."]}, "notes": ["Pr is calculated as trivalent, with its 4f electrons held in the core, so their moment and levels are left out.", "Holding 4f in the core can leave false steps in formation energy against La and Lu, which keep it in the valence. We haven't measured them in vdW-DF2. A frozen 4f shell overstates the lanthanides' contraction. In our r²SCAN tests against measured cells, insulators' volumes were typically 2% too large with Pr or Nd and 1 to 2% too small with Dy to Tm, against 0.5% too large with Y, La or Lu."], "structure": {"cell": {"a": 3.958, "c": 6.298}, "sites": [["Pr", "2d", "1/3", "2/3", 0.2492], ["O", "1a", 0, 0, 0], ["O", "2d", "1/3", "2/3", 0.6446]], "relaxed_in": "vdW-DF2", "starting_structure": "a calculated one from the Materials Project", "before_relaxation": {"space_group": "P-3m1", "cell": {"a": 3.889, "c": 6.059}, "sites": [["Pr", "2d", "1/3", "2/3", 0.2472], ["O", "1a", 0, 0, 0], ["O", "2d", "1/3", "2/3", 0.6455]]}}, "values": {"volume_Å3_per_atom": 17.09, "density_g_per_cm3": 6.41, "formation_energy_eV_per_atom": -3.64, "band_gap_eV": 3.71, "least_direct_gap_eV": 4.1, "magnetic_order_without_4f_moments": "none"}, "notes_on_the_results": {"notes": ["Relaxed Pr₂O₃: space group P-3m1, 5 atoms in the primitive cell, 17.09 Å³ per atom, 6.41 g/cm³", "Neighbours: Pr has 7 O (3 at 2.38, 1 at 2.49 and 3 at 2.77 Å). O1 has 6 Pr at 2.77 Å. O2 has 4 Pr (3 at 2.38 and 1 at 2.49 Å). The shortest Pr–Pr distance is 3.88 Å.", "Formation energy: −3.640 eV per atom, from double hcp Pr (space group P6_3/mmc) and O₂ molecules.", "Magnetism: no moments survive from a start with parallel spins. Pr's 4f moment is left out, since its 4f electrons are held in the core.", "Band gap (vdW-DF2): 3.71 eV, indirect, from Γ to K. The least direct gap is 4.10 eV, at K."]}, "run_times": {"this_calculation": ["VASP, vdW-DF2 single point, 2 runs (5 atoms): 19 s (75 k-points, spin-polarised, light settings) and 23 s (288 k-points) on 16 vCPUs (AMD EPYC).", "The learned potential PET-OMat, finite-difference Hessian to precondition DFT's relaxation (5 atoms): 8 s on 4 vCPUs (AMD EPYC).", "VASP, vdW-DF2 relaxation (5 atoms, 75 k-points, 4 steps): 36 s on 16 vCPUs (AMD EPYC).", "VASP, vdW-DF2 single point with band energies (5 atoms, 144 k-points, bands at 108 k-points): 32 s on 16 vCPUs (AMD EPYC).", "Together these used 30 vCPU-minutes."]}}